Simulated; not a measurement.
{"formula": "NiCl2", "space_group": "R-3m", "property": "the electronic and static permittivities, Born charges and optical vibrations at Γ", "method": {"name": "a repeat of the dielectric response, starting from the crystal as relaxed in r²SCAN+U+rVV10 (U = 2.4 eV on Ni)", "program": "VASP 6.6.1", "the_first_calculation_was_run_in": "r²SCAN+U+rVV10, with HSE06's ε∞", "as_run": ["The repeat took the electronic permittivity from our DFT code, so it doesn't test that."], "by_quantity": ["static permittivity: r²SCAN+U+rVV10, with HSE06's ε∞; with our DFT code's ε∞"], "the_first_calculation_in_general": "Perturbation theory gives the electronic permittivity and, except in most magnets, the Born charges. Where it can't take the ground state's functional, another stands in. Harmonic vibrations give the ions' part. Against measurements, r²SCAN's electronic permittivity was typically 5% off (HSE06's 2%), at worst 31% high or 66% low, and the top frequency 3%. Across 120 crystals, r²SCAN's static permittivity was typically 4% off below 20, and 21% above. Our DFT code gives the electrons' response and force constants. A repeat uses VASP. Our own scripts take slopes where runs give only forces or Berry phases, impose symmetry and sum rules, find the modes, and apply Gonze and Lee's formulas."}, "notes": ["The repeat took the electronic permittivity from our DFT code, so it doesn't test that."], "structure": {"cell": {"a": 3.467, "c": 17.231}, "sites": [["Ni", "3a", 0, 0, 0], ["Cl", "6c", 0, 0, 0.2562]], "relaxed_in": "r²SCAN+U+rVV10 (U = 2.4 eV on Ni)", "starting_structure": "a measured one from the Crystallography Open Database"}, "values": {"static_permittivity": "5.3 (with our DFT code's ε∞)", "lowest_optical_vibration_at_Γ_in_cm⁻¹": 174, "highest_vibration_at_Γ_without_the_longitudinal_shift_in_cm⁻¹": 284, "highest_vibration_at_Γ_with_the_longitudinal_shift_in_cm⁻¹": 302}, "notes_on_the_results": {"notes": ["VASP calculated the Born charges from Berry phases, and the vibrations at Γ from displacements, in r²SCAN+U+rVV10, for the crystal as our DFT code relaxed it, in its magnetic order.", "Born charges in e, as means over directions: Ni +1.83 (principal values +1.12, +2.18 and +2.18), Cl −0.91 (principal values −1.09, −1.09 and −0.56).", "Optical vibrations at Γ, without the longitudinal shift, in cm⁻¹: 174 (×2), 227* (×2), 272, 284*. Those marked * are infrared-active. The lowest one's kinetic energy is 100% Cl, and the highest one's 55% Ni and 45% Cl. With our DFT code's electronic permittivity, the highest frequency with the field of a long polar wave is 302 cm⁻¹.", "With our DFT code's electronic part, whose mean is 3.58, VASP's charges and vibrations give a static permittivity of 6.24 in the plane of a and b and 3.42 along c, with a mean of 5.30. The polar vibrations' mean frequency, weighted by what each adds and taken over inverse squares, is 230 cm⁻¹."]}, "run_times": {"this_calculation": ["VASP, r²SCAN+U+rVV10 forces in one displaced cell for Γ phonons, 4 runs (6 atoms, 100 k-points, spin-polarised): 1.9 to 3.2 min each on 16 vCPUs, summing to 9.9 min.", "VASP, r²SCAN+U+rVV10 single point with Berry-phase polarisation, 4 runs (6 atoms, 7×7×7 k-mesh, spin-polarised): 4.4 to 10 min each on 16 vCPUs, summing to 33 min.", "Together these used 11 vCPU-hours."]}}